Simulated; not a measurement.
{"formula": "MgV5O10", "space_group": "P1", "property": "electric field gradients and quadrupole couplings", "method": {"name": "r²SCAN+U (U = 1 eV on V)", "program": "dft", "known_error": "In our tests on 74 crystals, none a known magnet or with a U, 83 quadrupole couplings lay typically 10% from the measured ones, but small ones can be far off, and in four salts with nearly degenerate d orbitals Fe's Mössbauer splittings were mostly 1.6 to 3 times too large."}, "notes": ["The gradients are for atoms at rest. Vzz is the tensor's principal value of largest size. A coupling is the size of eQVzz/h, for the isotope's tabulated quadrupole moment Q (Stone, IAEA, INDC(NDS)-0833, 2021). A site's number counts its element's sites in the structure's order.", "The gradients are those of the magnetic state, whose order, uneven filling of the orbitals or slight distortion can give a site a gradient or an asymmetry that the structure's symmetry forbids. Where it makes a site's atoms differ, the largest is given. An NQR line leaves out the hyperfine field of that order, which would split it.", "The remaining notes are on the crystal's structure and ground state.", "In our tests on oxides, the gap in r²SCAN with a U missed measured ones by 0.5 eV on average, and was about as often too wide as too narrow.", "r²SCAN+U can choose the wrong magnetic order, or give one to a crystal that really has none."], "caution": "Some of these results are doubtful; see the notes after them.", "structure": {"cell": {"a": 5.267, "b": 5.523, "c": 7.22, "alpha": 78.64, "beta": 69.79, "gamma": 62.59}, "sites": [["Mg", "1a", 0, 0, 0], ["V", "1a", 0.1408, 0.5162, 0.8215], ["V", "1a", 0.4001, 0.0612, 0.2261], ["V", "1a", 0.5473, 0.557, 0.0556], ["V", "1a", 0.7141, 0.5426, 0.6037], ["V", "1a", 0.832, 0.0342, 0.4527], ["O", "1a", 0.0336, 0.2451, 0.4356], ["O", "1a", 0.2005, 0.8476, 0.2256], ["O", "1a", 0.3011, 0.2998, 0.0416], ["O", "1a", 0.3668, 0.7194, 0.8391], ["O", "1a", 0.5135, 0.3274, 0.625], ["O", "1a", 0.6008, 0.816, 0.4351], ["O", "1a", 0.6705, 0.2284, 0.2254], ["O", "1a", 0.7626, 0.771, 0.0335], ["O", "1a", 0.9016, 0.3361, 0.8277], ["O", "1a", 0.9427, 0.7607, 0.6206]], "relaxed_in": "r²SCAN+U (U = 1 eV on V)", "starting_structure": "a calculated one from the Materials Project"}, "values": {"sites": {"Mg": {"Vzz_1e21_V_per_m2": 2.32, "asymmetry": 0.52, "isotope": "25Mg", "quadrupole_coupling_size_MHz": 11.1, "highest_NQR_line_MHz": 3.19}, "V1": {"Vzz_1e21_V_per_m2": -8.64, "asymmetry": 0.77, "Vzz_axis": "towards a neighbouring O", "isotope": "51V", "quadrupole_coupling_size_MHz": 10.9, "highest_NQR_line_MHz": 2.18}, "V2": {"Vzz_1e21_V_per_m2": 4.33, "asymmetry": 0.83, "Vzz_axis": "towards a neighbouring O", "isotope": "51V", "quadrupole_coupling_size_MHz": 5.44, "highest_NQR_line_MHz": 1.08}, "V3": {"Vzz_1e21_V_per_m2": -8.63, "asymmetry": 0.64, "Vzz_axis": "towards a neighbouring O", "isotope": "51V", "quadrupole_coupling_size_MHz": 10.8, "highest_NQR_line_MHz": 2.22}, "V4": {"Vzz_1e21_V_per_m2": 4.54, "asymmetry": 0.25, "Vzz_axis": "at 15° to its shortest bond (to O)", "isotope": "51V", "quadrupole_coupling_size_MHz": 5.7, "highest_NQR_line_MHz": 1.21}, "V5": {"Vzz_1e21_V_per_m2": 2.94, "asymmetry": 0.44, "Vzz_axis": "at 16° to its shortest bond (to O)", "isotope": "51V", "quadrupole_coupling_size_MHz": 3.69, "highest_NQR_line_MHz": 0.776}, "O1": {"Vzz_1e21_V_per_m2": 2.66, "asymmetry": 0.73, "isotope": "17O", "quadrupole_coupling_size_MHz": 1.65, "highest_NQR_line_MHz": 0.455}, "O2": {"Vzz_1e21_V_per_m2": -2.23, "asymmetry": 0.92, "isotope": "17O", "quadrupole_coupling_size_MHz": 1.38, "highest_NQR_line_MHz": 0.371}, "O3": {"Vzz_1e21_V_per_m2": 1.61, "asymmetry": 0.92, "isotope": "17O", "quadrupole_coupling_size_MHz": 0.997, "highest_NQR_line_MHz": 0.267}, "O4": {"Vzz_1e21_V_per_m2": -2.6, "asymmetry": 0.44, "isotope": "17O", "quadrupole_coupling_size_MHz": 1.61, "highest_NQR_line_MHz": 0.467}, "O5": {"Vzz_1e21_V_per_m2": -2.55, "asymmetry": 0.47, "isotope": "17O", "quadrupole_coupling_size_MHz": 1.58, "highest_NQR_line_MHz": 0.455}, "O6": {"Vzz_1e21_V_per_m2": 1.78, "asymmetry": 0.5, "isotope": "17O", "quadrupole_coupling_size_MHz": 1.1, "highest_NQR_line_MHz": 0.316}, "O7": {"Vzz_1e21_V_per_m2": -4.23, "asymmetry": 0.64, "isotope": "17O", "quadrupole_coupling_size_MHz": 2.62, "highest_NQR_line_MHz": 0.735}, "O8": {"Vzz_1e21_V_per_m2": -5.33, "asymmetry": 0.25, "isotope": "17O", "quadrupole_coupling_size_MHz": 3.3, "highest_NQR_line_MHz": 0.978}, "O9": {"Vzz_1e21_V_per_m2": -1.37, "asymmetry": 0.86, "isotope": "17O", "quadrupole_coupling_size_MHz": 0.845, "highest_NQR_line_MHz": 0.229}, "O10": {"Vzz_1e21_V_per_m2": 1.55, "asymmetry": 0.63, "isotope": "17O", "quadrupole_coupling_size_MHz": 0.961, "highest_NQR_line_MHz": 0.27}}}, "ground_state": {"method": "r²SCAN+U", "program": "dft", "energy_above_hull_meV_per_atom": 68, "magnetic_order": "ferromagnetic"}, "notes_on_the_results": {"notes": ["By Löwdin's projections, V1's d orbitals hold 3.26 electrons, and dxy + dx²−y² − (dxz + dyz)/2 − dz² is −0.56, with z along the axis of Vzz; V3's d orbitals hold 3.30 electrons, and dxy + dx²−y² − (dxz + dyz)/2 − dz² is −0.53, with z along the axis of Vzz; V4's d orbitals hold 3.18 electrons, and dxy + dx²−y² − (dxz + dyz)/2 − dz² is +0.46, with z along the axis of Vzz. These counts move charge from anions to cations, so they compare only between sites with like neighbours, and to about 0.03 electron. A positive imbalance makes Vzz more positive, but uneven p orbitals, which aren't counted, often outweigh it.", "Where the asymmetry is near 1, Vzz's sign and axis say little.", "The remaining notes are on the crystal's structure and ground state.", "The electrons with a U may settle in several states, and this is the lowest that a search found in this cell."]}, "run_times": {"this_property": ["r²SCAN+U single point with electric field gradients (16 atoms, 320 k-points, spin-polarised): 77 s on 16 vCPUs (AMD EPYC).", "r²SCAN+U single point (16 atoms, 320 k-points, spin-polarised): 1.9 min on 16 vCPUs (AMD EPYC).", "Together these used 51 vCPU-minutes."]}}